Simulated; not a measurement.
{"formula": "Lu3Ni6Si2", "space_group": "Im-3m", "property": "phonon spectrum", "method": {"name": "harmonic phonons by finite displacements in r²SCAN", "program": "The DFT code for the forces and phonopy 4.13 for the interpolation, with our own scripts for the force constants and sums", "known_error": "In our tests on crystals that r²SCAN makes metals without moments, the entropy at 298 K was typically 2% from the measured one and at worst 13% too low (13 crystals), the highest optical frequency at Γ, without any longitudinal shift, typically 4% and at worst 14% (14), and the zone's boundary wasn't tested."}, "notes": ["The force constants are from frozen waves at 3 distinct wavevectors, on a superlattice that is at least 14 Å across.", "The electrons are smeared by 0.15 eV, which weakens any anomaly that comes from the Fermi surface.", "The sums over the modes are given whether or not the crystal survives to each temperature, and leave out anharmonicity, thermal expansion and the electrons' part.", "The k-points can move a metal's low modes far: in our tests a denser mesh raised one by half in one metal, and made a large imaginary one real in another.", "An instability that the Fermi surface causes between the calculated wavevectors could be missed, as could a weak one to a uniform strain.", "The Debye temperature is that of a Debye spectrum with the same mean frequency, and can lie far from the usual one, which rests on the sound waves.", "The dispersion's lines are in the reciprocal axes of the conventional cell, and run from Γ up to the wave that doubles the primitive cell. A point with * is interpolated, which is least sure for the lowest branches, and can make a real mode imaginary."], "structure": {"cell": {"a": 8.59}, "sites": [["Lu", "12e", 0.286, 0, 0], ["Ni", "24h", 0, 0.3306, 0.3306], ["Si", "8c", 0.25, 0.25, 0.25]], "relaxed_in": "r²SCAN", "starting_structure": "a calculated one from the Materials Project"}, "values": {"has_imaginary_modes": false, "highest_frequency_cm-1": 375, "optical_frequencies_at_gamma_cm-1": [53, 86, 86, 100, 100, 100, 101, 101, 101, 106, 106, 106, 109, 109, 109, 112, 112, 112, 119, 150, 150, 150, 152, 152, 152, 161, 161, 161, 172, 172, 175, 175, 175, 176, 178, 193, 193, 212, 212, 212, 218, 218, 218, 224, 236, 236, 239, 239, 239, 240, 240, 240, 249, 249, 249, 364, 364, 364, 367, 367, 367, 372, 372], "frequencies_at_zone_boundary_cm-1": {"N": [62, 65, 71, 74, 81, 91, 94, 94, 95, 99, 104, 107, 107, 107, 110, 110, 111, 115, 118, 120, 130, 143, 157, 157, 157, 158, 158, 161, 161, 163, 163, 166, 167, 174, 174, 175, 183, 186, 189, 190, 190, 192, 207, 222, 222, 222, 223, 224, 224, 225, 232, 233, 237, 238, 247, 253, 253, 256, 361, 366, 367, 367, 369, 370, 371, 372], "H": [87, 87, 87, 90, 90, 93, 93, 93, 98, 98, 98, 99, 99, 99, 111, 118, 118, 118, 148, 148, 148, 154, 154, 155, 156, 156, 156, 160, 160, 160, 162, 162, 166, 166, 166, 173, 173, 173, 193, 193, 193, 195, 195, 195, 200, 200, 223, 223, 223, 224, 224, 224, 235, 258, 260, 260, 260, 263, 361, 361, 361, 362, 362, 375, 375, 375]}, "dispersion_cm-1": {"(ζ, 0, 0)": {"ζ = 0": [0, 0, 0, 53, 86, 86, 100, 100, 100, 101, 101, 101, 106, 106, 106, 109, 109, 109, 112, 112, 112, 119, 150, 150, 150, 152, 152, 152, 161, 161, 161, 172, 172, 175, 175, 175, 176, 178, 193, 193, 212, 212, 212, 218, 218, 218, 224, 236, 236, 239, 239, 239, 240, 240, 240, 249, 249, 249, 364, 364, 364, 367, 367, 367, 372, 372], "ζ = 1/2*": [56, 56, 81, 82, 85, 94, 94, 96, 96, 96, 99, 102, 104, 108, 110, 110, 116, 116, 120, 128, 129, 129, 154, 154, 154, 155, 158, 158, 161, 164, 164, 164, 164, 168, 171, 171, 174, 184, 196, 200, 205, 205, 206, 207, 216, 216, 224, 224, 224, 228, 230, 230, 232, 248, 253, 255, 255, 256, 363, 363, 364, 365, 367, 372, 372, 374], "ζ = 1": [87, 87, 87, 90, 90, 93, 93, 93, 98, 98, 98, 99, 99, 99, 111, 118, 118, 118, 148, 148, 148, 154, 154, 155, 156, 156, 156, 160, 160, 160, 162, 162, 166, 166, 166, 173, 173, 173, 193, 193, 193, 195, 195, 195, 200, 200, 223, 223, 223, 224, 224, 224, 235, 258, 260, 260, 260, 263, 361, 361, 361, 362, 362, 375, 375, 375]}, "(ζ, ζ, 0)": {"ζ = 0": [0, 0, 0, 53, 86, 86, 100, 100, 100, 101, 101, 101, 106, 106, 106, 109, 109, 109, 112, 112, 112, 119, 150, 150, 150, 152, 152, 152, 161, 161, 161, 172, 172, 175, 175, 175, 176, 178, 193, 193, 212, 212, 212, 218, 218, 218, 224, 236, 236, 239, 239, 239, 240, 240, 240, 249, 249, 249, 364, 364, 364, 367, 367, 367, 372, 372], "ζ = 1/4*": [35, 40, 65, 76, 82, 83, 94, 95, 96, 97, 99, 106, 107, 108, 110, 110, 112, 113, 115, 118, 121, 130, 147, 151, 154, 155, 158, 158, 160, 162, 164, 168, 168, 171, 171, 174, 176, 180, 195, 197, 205, 210, 212, 219, 220, 221, 222, 223, 228, 229, 236, 238, 239, 241, 248, 248, 250, 253, 363, 365, 366, 367, 369, 369, 371, 372], "ζ = 1/2": [62, 65, 71, 74, 81, 91, 94, 94, 95, 99, 104, 107, 107, 107, 110, 110, 111, 115, 118, 120, 130, 143, 157, 157, 157, 158, 158, 161, 161, 163, 163, 166, 167, 174, 174, 175, 183, 186, 189, 190, 190, 192, 207, 222, 222, 222, 223, 224, 224, 225, 232, 233, 237, 238, 247, 253, 253, 256, 361, 366, 367, 367, 369, 370, 371, 372]}, "(ζ, ζ, ζ)": {"ζ = 0": [0, 0, 0, 53, 86, 86, 100, 100, 100, 101, 101, 101, 106, 106, 106, 109, 109, 109, 112, 112, 112, 119, 150, 150, 150, 152, 152, 152, 161, 161, 161, 172, 172, 175, 175, 175, 176, 178, 193, 193, 212, 212, 212, 218, 218, 218, 224, 236, 236, 239, 239, 239, 240, 240, 240, 249, 249, 249, 364, 364, 364, 367, 367, 367, 372, 372], "ζ = 1/2*": [74, 74, 74, 78, 78, 81, 81, 81, 105, 105, 105, 107, 107, 107, 114, 118, 118, 118, 123, 123, 123, 146, 146, 158, 158, 158, 158, 158, 158, 165, 168, 168, 169, 169, 169, 172, 172, 172, 201, 201, 201, 211, 211, 211, 214, 217, 221, 221, 221, 230, 230, 240, 240, 240, 241, 251, 251, 251, 364, 364, 364, 369, 369, 372, 372, 372], "ζ = 1": [87, 87, 87, 90, 90, 93, 93, 93, 98, 98, 98, 99, 99, 99, 111, 118, 118, 118, 148, 148, 148, 154, 154, 155, 156, 156, 156, 160, 160, 160, 162, 162, 166, 166, 166, 173, 173, 173, 193, 193, 193, 195, 195, 195, 200, 200, 223, 223, 223, 224, 224, 224, 235, 258, 260, 260, 260, 263, 361, 361, 361, 362, 362, 375, 375, 375]}}, "density_of_states": {"bin_width_cm-1": 20, "percent_of_modes": [0, 0, 1, 4, 10, 15, 3, 11, 13, 7, 6, 11, 8, 0, 0, 0, 0, 0, 12]}, "mean_frequency_cm-1": 186, "mean_frequency_by_element_cm-1": {"Lu": 108, "Ni": 189, "Si": 295}, "debye_temperature_of_the_mean_frequency_K": 357, "widest_gap_cm-1": 98, "branch_groups": [{"branches": 58, "range_cm-1": [0, 263], "kinetic_energy_percent": {"Ni": 60, "Lu": 31}}, {"branches": 8, "range_cm-1": [361, 375], "kinetic_energy_percent": {"Si": 83, "Ni": 17}}], "zero_point_energy_meV_per_atom": 34.6, "vibrational_free_energy_meV_per_atom": {"50 K": 34, "100 K": 31, "200 K": 14, "298 K": -13, "600 K": -140, "1000 K": -367}, "vibrational_entropy_J_per_K_mol_atoms": {"50 K": 2.6, "100 K": 9.7, "200 K": 22.4, "298 K": 31.3, "600 K": 48.0, "1000 K": 60.6}, "isochoric_heat_capacity_J_per_K_mol_atoms": {"50 K": 6.1, "100 K": 14.7, "200 K": 21.2, "298 K": 23.1, "600 K": 24.5, "1000 K": 24.8}, "isochoric_specific_heat_at_298_K_J_per_g_K": 0.272, "mean_on_site_force_constant_N_per_m": {"Lu": 131, "Ni": 135, "Si": 156}, "rms_displacement_along_one_axis_at_298_K_Å": {"Lu": 0.069, "Ni": 0.074, "Si": 0.072}, "rms_displacement_along_one_axis_at_0_K_Å": {"Lu": 0.031, "Ni": 0.041, "Si": 0.048}}, "ground_state": {"method": "r²SCAN", "program": "dft", "energy_above_hull_meV_per_atom": 0, "magnetic_order": "none"}, "notes_on_the_results": {"notes": ["The zone's boundary is listed only where a wave doubles the cell. The softest mode there has 58% of its kinetic energy on Lu and 39% on Ni, and moves the atoms mostly across the wavevector."]}, "run_times": {"this_property": ["r²SCAN single point (22 atoms, 256 k-points): 83 s on 4 vCPUs (Intel Xeon).", "r²SCAN single point, 19 runs: from 74 s (22 atoms, 256 k-points) to 9.5 min (44 atoms, 128 k-points) on 16 vCPUs (Intel Xeon), summing to 95 min.", "phonopy, phonon spectrum and thermal properties from given force constants (22 atoms): 1 s on 4 vCPUs (Intel Xeon).", "phonopy, phonon density of states from given force constants (22 atoms): 1 s on 4 vCPUs (Intel Xeon).", "phonopy, phonon dispersion from given force constants (22 atoms): 1 s on 4 vCPUs (Intel Xeon).", "Together these used 25 vCPU-hours."]}}